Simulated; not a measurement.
{"material": "amorphous Ga₂O₃", "defect": "F in place of O", "method": "These results are calculated by density functional theory, in the hybrid HSE06 unless a key names another functional. The film is modelled by 6 periodic cells, with no surface, which were chosen from 8 for a low energy and a wide gap. First the learned potential PET-MAD-S 1.6 quenched them from the melt at about 50 K/ps, with springs to keep hot anions from pairing. r²SCAN then aged each by keeping whichever of over 100 local disturbances lowered it, and r²SCAN+rVV10 relaxed it to zero stress. Plain r²SCAN then relaxed its atoms once more. Each site is a random O atom of a cell. The film only relaxes about the defect, and isn't melted or annealed with it, so an impurity that was there during growth may be bonded otherwise. Our plane-wave PAW DFT code relaxed each charge at fixed volume and spin, first in r²SCAN (500 eV) from distorted starts and from the neighbouring charges' structures, and then in HSE06 (450 eV) from the best of those, at the k-point (¼, ¼, ¼), with Γ too for the band edges. Spin–orbit coupling and zero-point motion are left out. Charged cells have Kumagai and Oba's correction, and vertical levels that of Gake et al., both in our own code, with the film's dielectric constants from perturbation theory in r²SCAN, at Γ in one to three of its cells.", "known_error": "In our tests, mostly on vacancies, H and main-group guests in oxides and nitrides, a site's thermodynamic level in HSE06 moved by 0.05 eV in VASP at the same structures (root mean square), by 0.2 in a cell four times as large, and by 0.2 with 60% more starts, which moved a mean of six sites by 0.1. Most hardly moved, and a few by 1 eV or more. Those starts moved HSE06's vertical levels by 0.4 eV, and formation energies in both HSE06 and r²SCAN by 0.2, apart from two sites in Si₃N₄. Where we compared them, HSE06's gaps of such cells lay from about 1.5 eV under measured ones (SiO₂ and AlN) to about 1 over (Nb₂O₅), so whether a level near an edge is in a real film's gap isn't settled.", "check_against_measurements": "In HSE06, eleven vertical levels in amorphous oxides were 0.9 eV from measured absorption, photoemission and detrapping energies (root mean square), which misses our bar of 0.6, though an absorption also has the attraction that these leave out. The error in a change was 1.2 eV, against 2.1 for predicting none. HSE06's thermodynamic levels in two silicate glasses failed against redox potentials in melts: under 80% of pairs were in order, and changes were worse than predicting none. A melt compensates each charge and these cells don't, and the errors follow the defect's charge, by about 1 eV for each unit.", "definitions": "A level is the Fermi level at which two relaxed charges are equal in energy, whatever barrier lies between them. A vertical level keeps the atoms of its first charge, and has no attraction between electron and hole. Each method's edges are its own highest filled and lowest empty levels of the same cell with nothing added. They can be tail states, and they and the film's own traps can lie on the miscoordinated atoms that a fast quench leaves. U is the level at which a charge gains an electron less that at which it loses one. It is given only at sites where every carrier is on or beside the defect, so its mean needn't be the difference of the mean levels. A carrier counts as spread if under about half of it lies in a sphere of 15 atoms' volume. So small a cell can't hold a shallow, hydrogen-like state. A state with no unpaired electron is spin-restricted. Each method has its own state of each charge, which is the lowest that it found, except that one with a spread carrier has to be 0.7 eV lower to count, and one with a carrier trapped elsewhere 0.5 eV. Charges that weren't tried can be lower, as the film itself can trap further carriers. A bond is any contact within 0.45 Å of the covalent radii's sum that no third atom bridges at over 80°. Formation energies have the Fermi level at the method's own valence edge, and exchange atoms with F₂ molecules and O₂ molecules. They leave out what the glass itself gained, where undoing the defect shows a gain. An atom's spin or share is that in its Voronoi cell.", "charges_tried": ["+1", "0", "−1"], "site": "6 of 6", "place_angstrom": [4.62, 4.16, 4.86], "bonds_of_the_O_that_was_there_in_r2scan": "Ga at 1.83, Ga at 1.85, Ga at 1.91 Å", "the_host_cells_atoms_by_number_of_bonds_in_r2scan": {"Ga": {"4": 22, "5": 18, "6": 2}, "O": {"2": 3, "3": 56, "4": 4}}, "structure_before_relaxing_made_from_the_r2scan_host": {"lattice_angstrom": [[10.767, -0.296, 0.068], [-0.297, 10.896, -0.041], [0.068, -0.041, 10.843]], "positions_angstrom": {"Ga1": [1.14, 9.29, 4.59], "Ga2": [8.13, 7.17, 9.25], "Ga3": [4.79, 4.86, 0.23], "Ga4": [2.76, 0.01, 2.78], "Ga5": [1.93, 0.48, 8.75], "Ga6": [10.46, 2.01, 8.88], "Ga7": [9.62, 10.47, 2.36], "Ga8": [2.63, 6.65, 9.75], "Ga9": [4.43, 1.13, 6.6], "Ga10": [5.37, 4.27, 3.19], "Ga11": [-0.05, 8.77, 7.74], "Ga12": [5.37, 4.88, 6.39], "Ga13": [1.69, 6.55, 6.71], "Ga14": [8.33, 4.07, 7.97], "Ga15": [5.57, 1.28, 2.25], "Ga16": [6.08, 7.31, 3.98], "Ga17": [6.95, 11.04, 4.67], "Ga18": [4.02, 10.32, 0.0], "Ga19": [9.45, 6.31, 5.85], "Ga20": [8.25, 4.19, 0.0], "Ga21": [6.28, 8.05, 6.69], "Ga22": [5.65, 3.15, 8.64], "Ga23": [2.65, 7.14, 3.75], "Ga24": [8.39, 2.48, 2.87], "Ga25": [3.41, 2.12, 11.18], "Ga26": [9.33, 2.96, 5.45], "Ga27": [10.01, 5.32, 2.82], "Ga28": [4.48, 9.49, 4.92], "Ga29": [5.53, 7.92, 10.11], "Ga30": [7.33, 6.42, 1.52], "Ga31": [8.85, 9.33, 5.57], "Ga32": [0.51, 1.8, 3.92], "Ga33": [7.67, 0.89, 7.79], "Ga34": [1.18, 8.7, 1.13], "Ga35": [2.63, 3.78, 7.97], "Ga36": [0.85, 4.3, 10.81], "Ga37": [6.8, 9.46, 1.71], "Ga38": [7.45, 1.35, 10.71], "Ga39": [3.2, 9.1, 7.88], "Ga40": [9.34, 10.01, 10.29], "Ga41": [2.76, 3.79, 5.13], "Ga42": [2.18, 4.18, 2.38], "O43": [0.66, 10.89, 3.37], "O44": [6.39, 8.95, 4.95], "O45": [4.17, 9.08, 9.45], "O46": [1.85, 3.05, 0.83], "O47": [8.11, 0.2, 9.44], "O48": [8.92, 5.49, 1.32], "O49": [6.5, -0.11, 2.95], "O50": [2.04, 2.83, 3.69], "O51": [9.03, 2.27, 7.66], "O52": [2.38, 5.37, 3.85], "O53": [0.07, 2.28, 5.57], "O54": [6.5, 7.65, 8.47], "O55": [3.31, 2.58, 6.48], "O56": [-0.04, 7.01, 7.15], "O57": [5.67, 0.92, 0.41], "O58": [4.03, 4.42, 1.88], "O59": [1.33, 8.23, 2.96], "O60": [5.92, 6.48, 5.75], "O61": [3.74, 1.43, 2.11], "O62": [6.7, 3.9, 7.17], "O63": [8.67, 10.06, 3.92], "O64": [8.17, 10.5, 0.97], "O65": [7.73, 10.59, 6.42], "O66": [5.39, 0.42, 5.21], "O67": [0.04, 0.58, 9.38], "O68": [8.01, 1.86, 4.66], "O69": [8.22, 2.55, 1.02], "O70": [10.43, 9.47, 0.98], "O71": [10.1, 3.4, 10.07], "O72": [6.35, 2.79, 2.83], "O73": [1.39, 9.46, 8.58], "O74": [2.65, 9.86, 1.26], "O75": [4.5, 3.23, 10.19], "O76": [6.45, 5.7, 3.11], "O77": [9.35, 8.56, 9.07], "O78": [8.32, 7.74, 6.36], "O79": [4.35, 6.46, 10.46], "O80": [1.32, 7.36, -0.02], "O81": [1.92, 4.76, 6.51], "O82": [9.19, 4.58, 6.39], "O83": [7.26, 7.95, 2.61], "O84": [0.71, 5.12, 1.68], "O85": [3.22, 0.03, 7.41], "O86": [4.56, 8.86, 6.66], "O87": [2.82, 10.2, 4.4], "O88": [4.4, 4.49, 7.96], "O89": [2.01, 4.9, 9.48], "O90": [1.53, 2.37, 8.52], "O91": [10.02, 1.42, 2.63], "O92": [5.3, 9.14, 0.75], "O93": [4.32, 7.93, 3.7], "O94": [5.84, 1.42, 7.87], "O95": [7.25, 7.6, 0.01], "O96": [9.37, 3.82, 3.69], "O97": [3.19, 0.66, 10.14], "O98": [7.31, 2.98, 9.57], "O99": [10.65, 9.31, 6.05], "O100": [2.78, 7.21, 8.01], "O101": [6.56, 5.01, 0.49], "O102": [8.53, 5.39, 9.23], "O103": [2.04, 7.79, 5.41], "O104": [9.96, 6.56, 4.15], "F105": [4.62, 4.16, 4.86]}}, "gap_in_hse06_ev": 3.7, "gap_in_r2scan_ev": 2.48, "levels": [{"charges": "+1/0", "above_valence_edge_in_hse06_ev": null, "below_conduction_edge_in_hse06_ev": null, "notes_on_hse06": ["Here there is no value, as a carrier is spread over the cell at charge 0."]}, {"charges": "0/−1", "above_valence_edge_in_hse06_ev": null, "below_conduction_edge_in_hse06_ev": null, "notes_on_hse06": ["Here there is no value, as a carrier is spread over the cell at charge 0 and −1."]}], "states_in_hse06": [{"charge": "+1", "unpaired_electrons": 0, "lowest_of_the_charges_tried_at_fermi_levels": "throughout the gap", "formation_energy_in_hse06_ev": -3.2, "formation_energy_in_r2scan_ev": -2.32, "correction_included_in_hse06_ev": 0.16, "bonds_of_the_added_F": "Ga at 1.89, Ga at 1.90 Å", "unpaired_electrons_tried_in_either_method": [0], "starts": {"HSE06": 1, "r²SCAN": 6}, "largest_force_ev_per_angstrom": 0.006, "relaxed_positions_of_atoms_that_moved_over_0.15_angstrom": {"Ga10": [5.52, 4.27, 3.06], "Ga41": [2.08, 3.56, 5.27], "O50": [2.07, 2.71, 3.6], "O52": [2.4, 5.23, 4.0], "O53": [0.3, 2.6, 5.4], "O81": [1.75, 4.76, 6.66], "F105": [4.89, 4.1, 4.84]}}, {"charge": "0", "unpaired_electrons": 1, "carriers": "some spread over the cell", "bonds_of_the_added_F": "Ga at 1.89, Ga at 1.90 Å", "atoms_with_most_spin": [{"atom": "Ga1", "spin": 0.02, "from_the_added_atom_angstrom": 6.4, "bonds": "O at 1.91, O at 1.92, O at 1.93, O at 1.95, O at 2.08 Å"}], "unpaired_electrons_tried_in_either_method": [1], "starts": {"HSE06": 3, "r²SCAN": 11}, "largest_force_ev_per_angstrom": 0.028, "relaxed_positions_of_atoms_that_moved_over_0.15_angstrom": {"Ga10": [5.52, 4.27, 3.06], "Ga41": [2.08, 3.56, 5.27], "O50": [2.08, 2.7, 3.6], "O52": [2.41, 5.22, 4.02], "O53": [0.3, 2.59, 5.4], "O76": [6.57, 5.7, 3.21], "O81": [1.73, 4.76, 6.67], "F105": [4.89, 4.1, 4.84]}}, {"charge": "−1", "unpaired_electrons": 0, "carriers": "some spread over the cell", "bonds_of_the_added_F": "Ga at 1.89, Ga at 1.91 Å", "other_minima": [{"uncorrected_energy_over_this_in_hse06_ev": 0.73, "unpaired_electrons": 2}], "unpaired_electrons_tried_in_either_method": [0, 2], "starts": {"HSE06": 2, "r²SCAN": 18}, "largest_force_ev_per_angstrom": 0.031, "relaxed_positions_of_atoms_that_moved_over_0.15_angstrom": {"Ga10": [5.52, 4.27, 3.06], "Ga41": [2.08, 3.57, 5.27], "O50": [2.08, 2.69, 3.6], "O52": [2.4, 5.21, 4.03], "O53": [0.3, 2.59, 5.4], "O76": [6.58, 5.7, 3.2], "O81": [1.72, 4.75, 6.68], "F105": [4.9, 4.1, 4.84]}}]}